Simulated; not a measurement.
{"material": "NbSi₂ on AlGaN₂(000-1)", "family": "contacts to nitride semiconductors", "design": {"semiconductor": "AlGaN2", "face": "(000-1)", "contact": "NbSi2"}, "name": "NbSi₂ on AlGaN₂(000-1)", "semiconductor": "AlGaN2", "semiconductor_face": "(000-1)", "contact": "NbSi2", "contact_structure": "CrSi₂ type", "contact_space_group": "P6_222", "spin": "none, so any magnetic order is left out", "terminating_element": null, "segregated_element": null, "method": "Periodic cells of alternating semiconductor and contact, each with two interfaces and its own orientation of the contact, which takes the strain. The learned potential PET-MAD chose each cell's endings and arrangement. Our DFT code then relaxed all but the semiconductor's middle in r²SCAN (PAW, 480 eV). A barrier joins r²SCAN's Fermi level to the bulk's HSE06 band edges through the electrostatic potential in that middle, with spin–orbit coupling in the valence edge. It is the named face's, and the interface energy is the mean of that face's and the opposite one's. The interface energy is against the bulk semiconductor and the strained contact, whose strain energy is the learned potential's, at the chemical potentials given, which are in the middle of any range that is left free, and against the pure element for any added atoms. That with no reservoir has each cell at the potentials that favour it least, of those that the two crystals allow with the difference between the two mixed elements held as given. A relaxation has settled once its forces are under 0.12 eV/Å and the next step promises under 0.03 eV, or once they are under 0.35 eV/Å and two steps have gained under 0.03 eV.", "check_against_measurements": {"summary": "This method failed its comparison with measurements on such contacts. Against published electron barriers of 13 contacts on GaN and AlN, it was 1.16 eV off (root mean square), though studies of n-type and p-type layers differ by more than that among themselves. Within one study, the difference between two contacts was 1.00 eV off, which is worse than the 0.42 eV of predicting none. AlGaN₂, BN, most compounds and interface energies are unchecked. That comparison came before the search was made to favour stoichiometric faces, and a rerun of most of its cases was still worse than predicting none. The calculated gaps of GaN and AlN are 3.15 and 5.61 eV, against a measured 3.43 (Liu et al., MRS Proceedings) and 6.02 (Physical Review B 82, 075208, 2010). So these values are this method's, and aren't known to be a real contact's.", "properties": {}}, "notes": ["across this face the ordered alloy is a stack of pure planes, and each face is tried with only three of its four endings, so which parent compound's layer the contact meets, and a surplus of up to a plane, needn't be a preference", "on this polar face the barrier is rough, as the potential's slope in the semiconductor's middle is followed in a straight line to the face", "every interface is clean and at 0 K; the search lets the outer 3 to 4 Å of each crystal mix, which for a reactive metal can take up most or all of the contact, as that may be only 11 Å thick", "the search is short and can miss the lowest arrangement, and the barriers have no image lowering or band bending", "the k-mesh is shifted to leave out the zone's centre, so states at a band's very edge aren't sampled; a negative barrier means that the Fermi level lies in the band, and its size is rough", "VASP supplied the band edges' small steps from the k-mesh to the true extrema, and the spin–orbit shift", "the two mixed elements' chemical potentials differ as the energies of formation of AlN and GaN do, or as nearly as the contact allows", "in choosing the cells, any more or less N than a stoichiometric face has was priced at whichever end of the semiconductor's range of chemical potentials favours it least", "AlGaN₂ is an ordered crystal, which stands for the alloy with equal parts", "the search could add or remove outer atoms, so the element that meets the contact needn't be the one that usually ends this face"], "caution": "Some of these results are doubtful; see the notes after them.", "electron_barrier_eV": 0.99, "hole_barrier_eV": 3.2, "hse06_band_gap_eV": 4.18, "interface_energy_J_per_m2": 1.73, "interface_energy_with_no_reservoir_J_per_m2": 2.22, "values_are": "means over the cells", "cells_without_a_result": 0, "barrier_standard_error_eV": 0.25, "barrier_standard_error_is": "from these cells' scatter", "chemical_potentials_against_the_elements_eV": {"Al": -2.6, "Ga": -0.65, "N": -0.65, "Nb": -0.8, "Si": -0.4}, "cells": [{"contact_face": "(0001)", "contact_strains_percent": [0.2, 0.2], "area_angstrom2": 60.0, "formula": "Al28Ga28N60Nb19Si42", "electron_barrier_eV": 0.74, "hole_barrier_eV": 3.44, "interface_energy_J_per_m2": 1.65, "rough_electron_barrier_at_the_opposite_face_eV": 2.11, "k_mesh": [4, 4, 1], "largest_force_eV_per_angstrom": 0.108, "relaxation_settled": true, "thickest_mixed_layer_angstrom": 0.0, "contact_atoms": 61, "contact_atoms_over_3.6_angstrom_from_the_semiconductors": 40, "structure_from_the_learned_potential": {"lattice_angstrom": [[6.291, 5.448, 0.0], [-7.864, 2.724, 0.0], [1.255, -0.017, 36.231]], "species": ["Nb", "Nb", "Si", "Si", "Si", "Si", "Si", "Nb", "Si", "Si", "Si", "Nb", "Nb", "Si", "Si", "Nb", "Si", "Si", "N", "N", "N", "N", "Ga", "Ga", "Ga", "Ga", "Ga", "Ga", "Ga", "N", "N", "N", "N", "N", "N", "N", "Al", "Al", "Al", "Al", "Al", "Al", "Al", "N", "N", "N", "N", "N", "N", "N", "Ga", "Ga", "Ga", "Ga", "Ga", "Ga", "Ga", "N", "N", "N", "N", "N", "N", "N", "Al", "Al", "Al", "Al", "Al", "Al", "Al", "N", "N", "N", "N", "N", "N", "N", "Ga", "Ga", "Ga", "Ga", "Ga", "Ga", "Ga", "N", "N", "N", "N", "N", "N", "N", "Al", "Al", "Al", "Al", "Al", "Al", "Al", "N", "N", "N", "N", "N", "N", "N", "Ga", "Ga", "Ga", "Ga", "Ga", "Ga", "Ga", "N", "N", "N", "N", "N", "N", "N", "Al", "Al", "Al", "Al", "Al", "Al", "Al", "N", "N", "N", "N", "N", "N", "N", "Si", "Si", "Si", "Si", "Si", "Si", "Nb", "Nb", "Nb", "Si", "Nb", "Si", "Si", "Si", "Si", "Si", "Nb", "Nb", "Nb", "Si", "Si", "Si", "Si", "Si", "Si", "Si", "Si", "Si", "Nb", "Nb", "Nb", "Si", "Si", "Si", "Si", "Si", "Si", "Nb", "Nb", "Nb", "Si", "Si", "Si"], "cartesian_positions_angstrom": [[-4.369, 2.726, -12.997], [5.02, 4.57, -13.025], [2.416, 5.344, -13.001], [-1.814, 1.872, -12.999], [2.923, 2.756, -12.993], [-0.244, 6.417, -12.986], [-2.238, 4.467, -12.966], [0.341, 3.611, -12.969], [0.847, 0.868, -12.942], [-3.683, 6.083, -10.934], [-5.611, 2.025, -10.886], [3.297, 6.387, -10.877], [1.946, 1.826, -10.76], [-3.295, 3.64, -10.616], [-1.697, 8.07, -10.767], [-1.19, 5.483, -10.761], [-0.894, 2.643, -10.751], [1.328, 4.458, -10.605], [1.225, 6.124, -9.896], [2.9, 3.939, -9.883], [-1.14, 1.026, -9.853], [0.128, 3.558, -9.665], [-1.586, 6.328, -8.091], [-6.247, 3.644, -8.08], [3.114, 3.654, -7.904], [1.521, 6.337, -7.888], [-1.495, 0.922, -7.89], [0.008, 3.628, -7.758], [-3.169, 3.621, -7.961], [3.164, 5.486, -7.323], [-3.172, 5.449, -7.327], [-1.518, 8.143, -7.318], [-4.724, 2.704, -7.298], [1.594, 2.707, -7.226], [-1.604, 2.731, -7.266], [-0.028, 5.456, -7.226], [-4.722, 2.725, -5.386], [-3.146, 5.453, -5.399], [-1.587, 2.723, -5.358], [-0.012, 5.459, -5.347], [0.022, -0.013, -5.402], [1.585, 2.708, -5.346], [3.152, 5.456, -5.385], [-6.288, 3.62, -4.803], [3.151, 3.641, -4.819], [-3.154, 3.638, -4.819], [-1.585, 6.356, -4.808], [-1.562, 0.901, -4.829], [-0.004, 3.628, -4.812], [1.579, 6.357, -4.816], [-6.291, 3.632, -2.846], [3.145, 3.632, -2.846], [-3.145, 3.632, -2.846], [-1.573, 6.356, -2.846], [-1.573, 0.908, -2.846], [0.0, 3.632, -2.846], [1.573, 6.356, -2.846], [-4.718, 2.724, -2.178], [-3.145, 5.448, -2.178], [-1.573, 2.724, -2.178], [0.0, 5.448, -2.178], [0.0, 0.0, -2.178], [1.573, 2.724, -2.178], [3.145, 5.448, -2.178], [-4.718, 2.724, -0.286], [-3.145, 5.448, -0.286], [-1.573, 2.724, -0.286], [0.0, 5.448, -0.286], [0.0, 0.0, -0.286], [1.573, 2.724, -0.286], [3.145, 5.448, -0.286], [-6.291, 3.632, 0.286], [3.145, 3.632, 0.286], [-3.145, 3.632, 0.286], [-1.573, 6.356, 0.286], [-1.573, 0.908, 0.286], [0.0, 3.632, 0.286], [1.573, 6.356, 0.286], [-6.291, 3.632, 2.252], [3.145, 3.632, 2.252], [-3.145, 3.632, 2.252], [-1.573, 6.356, 2.252], [-1.573, 0.908, 2.252], [0.0, 3.632, 2.252], [1.573, 6.356, 2.252], [-4.718, 2.724, 2.919], [-3.145, 5.448, 2.919], [-1.573, 2.724, 2.919], [0.0, 5.448, 2.919], [0.0, 0.0, 2.919], [1.573, 2.724, 2.919], [3.145, 5.448, 2.919], [-4.718, 2.726, 4.801], [-3.145, 5.449, 4.798], [-1.568, 2.724, 4.802], [0.002, 5.447, 4.797], [0.001, -0.0, 4.805], [1.575, 2.726, 4.795], [3.144, 5.448, 4.802], [-6.289, 3.641, 5.397], [3.142, 3.628, 5.401], [-3.143, 3.634, 5.387], [-1.57, 6.348, 5.399], [-1.576, 0.907, 5.393], [0.009, 3.634, 5.406], [1.566, 6.356, 5.398], [-3.139, 3.644, 7.323], [3.132, 3.628, 7.343], [-6.289, 3.65, 7.338], [-1.568, 6.34, 7.342], [1.56, 6.352, 7.342], [0.019, 3.639, 7.351], [-1.58, 0.906, 7.339], [-1.562, 8.162, 7.983], [-4.712, 2.733, 8.004], [-1.563, 2.744, 8.002], [3.127, 5.436, 8.02], [-3.16, 5.455, 8.043], [0.001, 5.44, 8.087], [1.574, 2.729, 8.111], [6.264, 5.45, 9.833], [-4.711, 2.749, 9.851], [-1.559, 2.705, 9.857], [3.158, 5.464, 9.884], [-3.158, 5.445, 9.907], [0.008, 5.444, 9.97], [1.58, 2.724, 10.006], [-1.567, 0.908, 10.346], [-3.127, 3.655, 10.479], [-6.303, 3.602, 10.492], [-1.594, 6.332, 10.502], [1.592, 6.383, 10.501], [3.147, 3.641, 10.633], [0.004, 3.634, 10.642], [-2.93, 3.287, 12.255], [-6.439, 3.083, 12.249], [1.752, 6.884, 12.254], [-1.796, 6.707, 12.268], [-0.416, 3.234, 12.388], [3.553, 4.055, 12.386], [-1.558, 0.912, 12.523], [-2.356, 4.99, 14.311], [0.775, 1.384, 14.491], [2.865, 3.023, 14.393], [2.374, 5.87, 14.495], [0.285, 4.238, 14.401], [-0.196, 6.791, 14.478], [-4.511, 3.196, 14.482], [-1.828, 2.289, 14.642], [4.974, 4.974, 14.642], [-3.153, 2.729, 16.718], [-1.562, 7.25, 16.714], [1.576, 3.626, 16.65], [-0.518, 1.887, 16.705], [1.048, 6.416, 16.682], [-3.654, 5.504, 16.635], [3.669, 5.367, 16.706], [-1.06, 4.476, 16.636], [-5.761, 3.563, 16.68], [-4.263, 1.823, 18.881], [-2.692, 6.36, 18.872], [0.47, 2.748, 18.866], [-1.575, 0.902, 18.866], [-0.002, 5.44, 18.86], [-4.713, 4.533, 18.858], [-6.746, 2.71, 18.879], [2.676, 4.5, 18.868], [-2.022, 3.616, 18.877], [4.924, 4.948, 21.041], [0.227, 4.036, 21.06], [-4.496, 3.128, 21.05], [0.795, 1.355, 21.067], [2.353, 5.893, 21.062], [-2.346, 4.99, 21.064], [-1.784, 2.305, 21.045], [-0.213, 6.849, 21.038], [2.93, 3.212, 21.046]]}, "structure_relaxed_in_r2scan": {"lattice_angstrom": [[6.291, 5.448, 0.0], [-7.864, 2.724, 0.0], [1.275, 0.062, 36.196]], "species": ["Nb", "Nb", "Si", "Si", "Si", "Si", "Si", "Nb", "Si", "Si", "Si", "Nb", "Nb", "Si", "Si", "Nb", "Si", "Si", "N", "N", "N", "N", "Ga", "Ga", "Ga", "Ga", "Ga", "Ga", "Ga", "N", "N", "N", "N", "N", "N", "N", "Al", "Al", "Al", "Al", "Al", "Al", "Al", "N", "N", "N", "N", "N", "N", "N", "Ga", "Ga", "Ga", "Ga", "Ga", "Ga", "Ga", "N", "N", "N", "N", "N", "N", "N", "Al", "Al", "Al", "Al", "Al", "Al", "Al", "N", "N", "N", "N", "N", "N", "N", "Ga", "Ga", "Ga", "Ga", "Ga", "Ga", "Ga", "N", "N", "N", "N", "N", "N", "N", "Al", "Al", "Al", "Al", "Al", "Al", "Al", "N", "N", "N", "N", "N", "N", "N", "Ga", "Ga", "Ga", "Ga", "Ga", "Ga", "Ga", "N", "N", "N", "N", "N", "N", "N", "Al", "Al", "Al", "Al", "Al", "Al", "Al", "N", "N", "N", "N", "N", "N", "N", "Si", "Si", "Si", "Si", "Si", "Si", "Nb", "Nb", "Nb", "Si", "Nb", "Si", "Si", "Si", "Si", "Si", "Nb", "Nb", "Nb", "Si", "Si", "Si", "Si", "Si", "Si", "Si", "Si", "Si", "Nb", "Nb", "Nb", "Si", "Si", "Si", "Si", "Si", "Si", "Nb", "Nb", "Nb", "Si", "Si", "Si"], "cartesian_positions_angstrom": [[-4.405, 2.621, -12.994], [5.007, 4.472, -13.018], [2.391, 5.269, -12.984], [-1.832, 1.823, -13.01], [2.883, 2.713, -13.013], [-0.239, 6.33, -12.96], [-2.276, 4.375, -12.983], [0.316, 3.534, -12.971], [0.82, 0.773, -12.966], [-3.777, 5.977, -10.928], [-5.631, 1.961, -10.867], [3.343, 6.352, -10.914], [1.921, 1.726, -10.826], [-3.333, 3.59, -10.607], [-1.708, 7.953, -10.758], [-1.312, 5.418, -10.791], [-0.902, 2.613, -10.776], [1.278, 4.443, -10.609], [1.343, 6.12, -9.892], [2.791, 3.809, -9.886], [-1.028, 1.021, -9.86], [-0.065, 3.726, -9.678], [-1.6, 6.337, -8.096], [-6.236, 3.636, -8.101], [3.096, 3.642, -7.92], [1.532, 6.346, -7.898], [-1.475, 0.916, -7.9], [-0.022, 3.647, -7.781], [-3.163, 3.622, -7.993], [3.171, 5.48, -7.323], [-3.185, 5.448, -7.312], [-1.512, 8.143, -7.294], [-4.708, 2.705, -7.28], [1.563, 2.716, -7.237], [-1.609, 2.716, -7.252], [-0.03, 5.474, -7.222], [-4.719, 2.726, -5.393], [-3.15, 5.451, -5.406], [-1.593, 2.723, -5.365], [-0.015, 5.46, -5.357], [0.023, -0.014, -5.406], [1.574, 2.709, -5.366], [3.154, 5.454, -5.396], [-6.286, 3.623, -4.792], [3.144, 3.639, -4.809], [-3.155, 3.641, -4.8], [-1.586, 6.355, -4.794], [-1.561, 0.903, -4.813], [-0.008, 3.628, -4.797], [1.579, 6.354, -4.805], [-6.291, 3.632, -2.846], [3.145, 3.632, -2.846], [-3.145, 3.632, -2.846], [-1.573, 6.356, -2.846], [-1.573, 0.908, -2.846], [0.0, 3.632, -2.846], [1.573, 6.356, -2.846], [-4.718, 2.724, -2.178], [-3.145, 5.448, -2.178], [-1.573, 2.724, -2.178], [0.0, 5.448, -2.178], [0.0, 0.0, -2.178], [1.573, 2.724, -2.178], [3.145, 5.448, -2.178], [-4.718, 2.724, -0.286], [-3.145, 5.448, -0.286], [-1.573, 2.724, -0.286], [0.0, 5.448, -0.286], [0.0, 0.0, -0.286], [1.573, 2.724, -0.286], [3.145, 5.448, -0.286], [-6.291, 3.632, 0.286], [3.145, 3.632, 0.286], [-3.145, 3.632, 0.286], [-1.573, 6.356, 0.286], [-1.573, 0.908, 0.286], [0.0, 3.632, 0.286], [1.573, 6.356, 0.286], [-6.291, 3.632, 2.252], [3.145, 3.632, 2.252], [-3.145, 3.632, 2.252], [-1.573, 6.356, 2.252], [-1.573, 0.908, 2.252], [0.0, 3.632, 2.252], [1.573, 6.356, 2.252], [-4.718, 2.724, 2.919], [-3.145, 5.448, 2.919], [-1.573, 2.724, 2.919], [0.0, 5.448, 2.919], [0.0, 0.0, 2.919], [1.573, 2.724, 2.919], [3.145, 5.448, 2.919], [-4.72, 2.726, 4.807], [-3.146, 5.448, 4.804], [-1.568, 2.724, 4.81], [0.001, 5.446, 4.803], [-0.001, -0.001, 4.813], [1.574, 2.724, 4.8], [3.143, 5.449, 4.81], [-6.29, 3.64, 5.392], [3.142, 3.628, 5.393], [-3.144, 3.634, 5.382], [-1.57, 6.347, 5.392], [-1.576, 0.909, 5.389], [0.011, 3.633, 5.4], [1.566, 6.357, 5.394], [-3.136, 3.643, 7.329], [3.13, 3.626, 7.346], [-6.289, 3.646, 7.344], [-1.568, 6.338, 7.346], [1.56, 6.352, 7.349], [0.022, 3.639, 7.356], [-1.578, 0.904, 7.351], [-1.56, 8.157, 7.966], [-4.708, 2.733, 7.988], [-1.56, 2.742, 7.981], [3.127, 5.434, 8.001], [-3.16, 5.455, 8.023], [0.0, 5.443, 8.07], [1.574, 2.723, 8.09], [6.269, 5.441, 9.839], [-4.706, 2.747, 9.856], [-1.55, 2.709, 9.858], [3.15, 5.458, 9.889], [-3.153, 5.436, 9.904], [0.008, 5.45, 9.976], [1.575, 2.708, 10.006], [-1.568, 0.908, 10.282], [-3.116, 3.643, 10.446], [-6.301, 3.587, 10.477], [-1.599, 6.337, 10.472], [1.592, 6.391, 10.48], [3.147, 3.629, 10.584], [0.013, 3.637, 10.606], [-2.901, 3.28, 12.245], [-6.454, 3.052, 12.247], [1.794, 6.911, 12.252], [-1.84, 6.73, 12.263], [-0.407, 3.268, 12.382], [3.532, 4.024, 12.36], [-1.581, 0.914, 12.472], [-2.358, 4.991, 14.238], [0.765, 1.397, 14.443], [2.876, 3.012, 14.357], [2.376, 5.883, 14.472], [0.267, 4.273, 14.373], [-0.211, 6.804, 14.424], [-4.515, 3.191, 14.435], [-1.822, 2.289, 14.582], [4.957, 4.981, 14.576], [-3.167, 2.727, 16.672], [-1.559, 7.261, 16.665], [1.571, 3.628, 16.576], [-0.523, 1.896, 16.655], [1.039, 6.438, 16.642], [-3.657, 5.499, 16.583], [3.67, 5.358, 16.658], [-1.065, 4.487, 16.585], [-5.768, 3.556, 16.633], [-4.281, 1.83, 18.841], [-2.693, 6.367, 18.833], [0.465, 2.756, 18.825], [-1.574, 0.903, 18.815], [-0.013, 5.443, 18.816], [-4.712, 4.538, 18.813], [-6.737, 2.701, 18.84], [2.676, 4.506, 18.819], [-2.025, 3.623, 18.829], [4.917, 4.952, 21.014], [0.225, 4.053, 21.018], [-4.514, 3.144, 21.019], [0.784, 1.354, 21.025], [2.368, 5.904, 21.026], [-2.355, 4.992, 21.026], [-1.795, 2.305, 20.999], [-0.204, 6.834, 21.017], [2.924, 3.214, 21.004]]}}, {"contact_face": "(0001)", "contact_strains_percent": [0.2, 0.2], "area_angstrom2": 60.0, "formula": "Al28Ga28N61Nb20Si40", "electron_barrier_eV": 1.23, "hole_barrier_eV": 2.95, "interface_energy_J_per_m2": 1.8, "rough_electron_barrier_at_the_opposite_face_eV": 1.68, "k_mesh": [4, 4, 1], "largest_force_eV_per_angstrom": 0.063, "relaxation_settled": true, "thickest_mixed_layer_angstrom": 0.0, "contact_atoms": 60, "contact_atoms_over_3.6_angstrom_from_the_semiconductors": 40, "structure_from_the_learned_potential": {"lattice_angstrom": [[-7.864, -2.724, 0.0], [-1.573, -8.172, 0.0], [4.25, 4.766, 36.204]], "species": ["Si", "Si", "Nb", "Si", "Nb", "Nb", "Si", "Si", "Si", "Si", "Nb", "Nb", "Si", "Si", "Nb", "N", "Si", "Si", "N", "N", "N", "N", "N", "Ga", "Ga", "Ga", "Ga", "Ga", "Ga", "N", "N", "N", "N", "Ga", "N", "N", "Al", "Al", "Al", "Al", "Al", "Al", "Al", "N", "N", "N", "N", "N", "N", "N", "Ga", "Ga", "Ga", "Ga", "Ga", "Ga", "Ga", "N", "N", "N", "N", "N", "N", "N", "Al", "Al", "Al", "Al", "Al", "Al", "Al", "N", "N", "N", "N", "N", "N", "N", "Ga", "Ga", "Ga", "Ga", "Ga", "Ga", "Ga", "N", "N", "N", "N", "N", "N", "N", "Al", "Al", "Al", "Al", "Al", "Al", "Al", "N", "N", "N", "N", "N", "N", "N", "Ga", "Ga", "Ga", "Ga", "Ga", "Ga", "Ga", "N", "N", "N", "N", "N", "N", "N", "Al", "Al", "Al", "Al", "Al", "Al", "Al", "N", "N", "N", "N", "N", "N", "N", "Si", "Si", "Si", "Si", "Si", "Nb", "Nb", "Nb", "Nb", "Nb", "Si", "Si", "Si", "Si", "Si", "Si", "Nb", "Nb", "Nb", "Si", "Si", "Si", "Si", "Si", "Si", "Si", "Si", "Si", "Nb", "Nb", "Nb", "Si", "Si", "Si", "Si", "Si", "Si", "Nb", "Nb", "Nb", "Si", "Si", "Si"], "cartesian_positions_angstrom": [[-6.771, -6.422, -13.046], [-1.978, -7.36, -12.982], [-6.143, -3.621, -12.932], [-0.886, -1.823, -13.021], [-4.622, -8.208, -12.958], [-1.472, -4.607, -12.848], [-7.218, -9.016, -12.877], [-4.07, -5.42, -12.86], [-3.563, -2.809, -12.855], [-3.099, -8.107, -10.964], [-8.625, -9.607, -10.764], [-5.671, -5.959, -10.851], [-7.498, -4.092, -10.651], [-5.974, -8.708, -10.762], [-1.962, -2.491, -10.831], [-1.58, -4.526, -10.238], [-3.116, -5.274, -10.512], [-5.041, -2.929, -10.362], [-3.69, -1.861, -9.816], [-6.36, -7.38, -9.756], [-2.979, -6.85, -9.775], [-4.504, -4.479, -9.755], [-1.575, -2.72, -7.406], [-3.22, -1.802, -7.887], [-6.304, -7.288, -7.847], [-3.114, -7.233, -7.866], [-4.692, -4.54, -7.786], [-7.834, -4.527, -8.023], [-1.526, -4.548, -8.008], [-6.302, -5.451, -7.286], [-4.694, -8.161, -7.278], [0.002, -0.027, -7.284], [-7.885, -8.203, -7.295], [-7.886, -10.026, -8.06], [-4.766, -2.714, -7.221], [-3.084, -5.414, -7.251], [-7.875, -8.187, -5.381], [-6.302, -5.45, -5.367], [-4.735, -2.715, -5.342], [-4.707, -8.17, -5.364], [-3.121, -5.437, -5.352], [-1.566, -2.724, -5.415], [0.007, -0.009, -5.381], [-1.56, -4.523, -4.821], [-7.872, -4.546, -4.827], [-7.876, -9.988, -4.801], [-6.295, -7.274, -4.832], [-4.719, -4.547, -4.82], [-3.136, -1.821, -4.834], [-3.137, -7.262, -4.821], [-1.573, -4.54, -2.846], [-7.864, -4.54, -2.846], [-7.864, -9.988, -2.846], [-6.291, -7.264, -2.846], [-4.718, -4.54, -2.846], [-3.145, -1.816, -2.846], [-3.145, -7.264, -2.846], [-7.864, -8.172, -2.178], [-6.291, -5.448, -2.178], [-4.718, -2.724, -2.178], [-4.718, -8.172, -2.178], [-3.145, -5.448, -2.178], [-1.573, -2.724, -2.178], [0.0, 0.0, -2.178], [-7.864, -8.172, -0.286], [-6.291, -5.448, -0.286], [-4.718, -2.724, -0.286], [-4.718, -8.172, -0.286], [-3.145, -5.448, -0.286], [-1.573, -2.724, -0.286], [0.0, 0.0, -0.286], [-1.573, -4.54, 0.286], [-7.864, -4.54, 0.286], [-7.864, -9.988, 0.286], [-6.291, -7.264, 0.286], [-4.718, -4.54, 0.286], [-3.145, -1.816, 0.286], [-3.145, -7.264, 0.286], [-1.573, -4.54, 2.252], [-7.864, -4.54, 2.252], [-7.864, -9.988, 2.252], [-6.291, -7.264, 2.252], [-4.718, -4.54, 2.252], [-3.145, -1.816, 2.252], [-3.145, -7.264, 2.252], [-7.864, -8.172, 2.919], [-6.291, -5.448, 2.919], [-4.718, -2.724, 2.919], [-4.718, -8.172, 2.919], [-3.145, -5.448, 2.919], [-1.573, -2.724, 2.919], [0.0, 0.0, 2.919], [-7.861, -8.17, 4.795], [-6.289, -5.449, 4.802], [-4.719, -2.726, 4.804], [-4.72, -8.17, 4.8], [-3.142, -5.448, 4.805], [-1.569, -2.723, 4.804], [0.001, 0.002, 4.799], [-1.563, -4.544, 5.4], [-7.859, -4.536, 5.393], [-7.867, -9.979, 5.395], [-6.296, -7.267, 5.41], [-4.719, -4.546, 5.396], [-3.146, -1.813, 5.386], [-3.147, -7.268, 5.394], [-7.868, -9.967, 7.336], [-3.154, -1.806, 7.324], [-3.145, -7.266, 7.335], [-7.855, -4.532, 7.336], [-1.549, -4.549, 7.345], [-6.305, -7.264, 7.359], [-4.726, -4.558, 7.346], [-4.732, -2.722, 7.979], [-1.578, -2.72, 7.987], [-3.123, -5.452, 8.007], [-9.426, -10.882, 8.037], [-4.724, -8.159, 8.046], [-6.311, -5.459, 8.052], [-7.853, -8.181, 8.127], [-1.563, -2.7, 9.831], [-4.724, -2.781, 9.826], [-3.129, -5.434, 9.866], [-7.844, -2.726, 9.896], [-4.741, -8.157, 9.909], [-6.315, -5.419, 9.941], [-7.839, -8.182, 10.036], [-4.703, -4.573, 10.381], [-3.19, -1.808, 10.414], [-7.908, -4.511, 10.494], [-3.13, -7.265, 10.501], [-1.553, -4.504, 10.519], [-7.84, -10.042, 10.623], [-6.285, -7.244, 10.662], [-3.337, -2.183, 12.193], [-1.797, -4.03, 12.283], [-3.319, -7.092, 12.328], [-5.842, -2.44, 12.337], [-5.879, -6.877, 12.449], [-0.771, -1.412, 12.497], [-4.41, -4.678, 12.549], [-5.058, -8.83, 14.386], [-6.628, -4.327, 14.4], [-1.987, -5.253, 14.534], [-7.261, -7.176, 14.439], [-7.765, -9.644, 14.442], [-2.335, -7.932, 14.522], [-1.442, -2.584, 14.596], [-3.927, -3.328, 14.626], [-4.587, -6.122, 14.675], [-5.095, -2.489, 16.713], [-8.201, -6.156, 16.726], [-3.486, -7.07, 16.728], [-8.774, -8.931, 16.725], [-2.474, -1.632, 16.675], [-5.647, -5.28, 16.721], [-6.094, -7.903, 16.658], [-7.655, -3.38, 16.691], [-2.961, -4.266, 16.722], [-1.718, -3.846, 18.897], [-4.862, -7.456, 18.873], [-6.439, -2.924, 18.907], [-7.425, -8.422, 18.896], [-1.138, -1.157, 18.887], [-4.289, -4.778, 18.891], [-3.707, -2.118, 18.877], [-6.852, -5.739, 18.915], [-2.129, -6.637, 18.919], [-7.734, -9.811, 21.125], [-1.462, -2.528, 21.072], [-4.572, -6.182, 21.064], [-1.914, -5.233, 21.11], [-5.068, -8.873, 21.029], [-6.653, -4.328, 21.104], [-7.1, -7.045, 21.077], [-2.378, -7.934, 21.081], [-3.982, -3.392, 21.09]]}, "structure_relaxed_in_r2scan": {"lattice_angstrom": [[-7.864, -2.724, 0.0], [-1.573, -8.172, 0.0], [4.255, 4.834, 36.22]], "species": ["Si", "Si", "Nb", "Si", "Nb", "Nb", "Si", "Si", "Si", "Si", "Nb", "Nb", "Si", "Si", "Nb", "N", "Si", "Si", "N", "N", "N", "N", "N", "Ga", "Ga", "Ga", "Ga", "Ga", "Ga", "N", "N", "N", "N", "Ga", "N", "N", "Al", "Al", "Al", "Al", "Al", "Al", "Al", "N", "N", "N", "N", "N", "N", "N", "Ga", "Ga", "Ga", "Ga", "Ga", "Ga", "Ga", "N", "N", "N", "N", "N", "N", "N", "Al", "Al", "Al", "Al", "Al", "Al", "Al", "N", "N", "N", "N", "N", "N", "N", "Ga", "Ga", "Ga", "Ga", "Ga", "Ga", "Ga", "N", "N", "N", "N", "N", "N", "N", "Al", "Al", "Al", "Al", "Al", "Al", "Al", "N", "N", "N", "N", "N", "N", "N", "Ga", "Ga", "Ga", "Ga", "Ga", "Ga", "Ga", "N", "N", "N", "N", "N", "N", "N", "Al", "Al", "Al", "Al", "Al", "Al", "Al", "N", "N", "N", "N", "N", "N", "N", "Si", "Si", "Si", "Si", "Si", "Nb", "Nb", "Nb", "Nb", "Nb", "Si", "Si", "Si", "Si", "Si", "Si", "Nb", "Nb", "Nb", "Si", "Si", "Si", "Si", "Si", "Si", "Si", "Si", "Si", "Nb", "Nb", "Nb", "Si", "Si", "Si", "Si", "Si", "Si", "Nb", "Nb", "Nb", "Si", "Si", "Si"], "cartesian_positions_angstrom": [[-6.762, -6.506, -13.046], [-1.973, -7.445, -12.979], [-6.142, -3.734, -12.939], [-0.841, -1.877, -13.009], [-4.614, -8.287, -12.97], [-1.457, -4.666, -12.835], [-7.216, -9.116, -12.893], [-4.03, -5.527, -12.906], [-3.567, -2.93, -12.879], [-3.07, -8.18, -10.964], [-8.584, -9.711, -10.782], [-5.588, -6.067, -10.892], [-7.474, -4.168, -10.604], [-5.975, -8.79, -10.746], [-1.976, -2.557, -10.865], [-1.595, -4.488, -10.047], [-3.033, -5.299, -10.533], [-5.008, -3.003, -10.458], [-3.668, -1.928, -9.807], [-6.354, -7.439, -9.77], [-3.001, -6.893, -9.8], [-4.489, -4.545, -9.806], [-1.571, -2.707, -7.37], [-3.219, -1.815, -7.889], [-6.315, -7.294, -7.872], [-3.125, -7.231, -7.881], [-4.691, -4.54, -7.834], [-7.83, -4.51, -8.03], [-1.525, -4.539, -8.023], [-6.291, -5.456, -7.287], [-4.703, -8.167, -7.273], [-0.016, -0.014, -7.265], [-7.887, -8.184, -7.263], [-7.905, -10.0, -8.097], [-4.77, -2.724, -7.229], [-3.096, -5.414, -7.245], [-7.878, -8.181, -5.384], [-6.3, -5.449, -5.382], [-4.741, -2.717, -5.362], [-4.71, -8.168, -5.374], [-3.128, -5.432, -5.363], [-1.567, -2.718, -5.424], [0.003, -0.004, -5.388], [-1.566, -4.521, -4.803], [-7.867, -4.544, -4.812], [-7.876, -9.986, -4.787], [-6.293, -7.269, -4.812], [-4.723, -4.543, -4.803], [-3.142, -1.818, -4.818], [-3.141, -7.256, -4.803], [-1.573, -4.54, -2.846], [-7.864, -4.54, -2.846], [-7.864, -9.988, -2.846], [-6.291, -7.264, -2.846], [-4.718, -4.54, -2.846], [-3.145, -1.816, -2.846], [-3.145, -7.264, -2.846], [-7.864, -8.172, -2.178], [-6.291, -5.448, -2.178], [-4.718, -2.724, -2.178], [-4.718, -8.172, -2.178], [-3.145, -5.448, -2.178], [-1.573, -2.724, -2.178], [0.0, 0.0, -2.178], [-7.864, -8.172, -0.286], [-6.291, -5.448, -0.286], [-4.718, -2.724, -0.286], [-4.718, -8.172, -0.286], [-3.145, -5.448, -0.286], [-1.573, -2.724, -0.286], [0.0, 0.0, -0.286], [-1.573, -4.54, 0.286], [-7.864, -4.54, 0.286], [-7.864, -9.988, 0.286], [-6.291, -7.264, 0.286], [-4.718, -4.54, 0.286], [-3.145, -1.816, 0.286], [-3.145, -7.264, 0.286], [-1.573, -4.54, 2.252], [-7.864, -4.54, 2.252], [-7.864, -9.988, 2.252], [-6.291, -7.264, 2.252], [-4.718, -4.54, 2.252], [-3.145, -1.816, 2.252], [-3.145, -7.264, 2.252], [-7.864, -8.172, 2.919], [-6.291, -5.448, 2.919], [-4.718, -2.724, 2.919], [-4.718, -8.172, 2.919], [-3.145, -5.448, 2.919], [-1.573, -2.724, 2.919], [0.0, 0.0, 2.919], [-7.864, -8.17, 4.803], [-6.294, -5.448, 4.813], [-4.723, -2.725, 4.813], [-4.723, -8.171, 4.809], [-3.145, -5.447, 4.815], [-1.571, -2.721, 4.814], [-0.003, 0.003, 4.81], [-1.564, -4.541, 5.389], [-7.862, -4.534, 5.39], [-7.87, -9.978, 5.388], [-6.298, -7.266, 5.398], [-4.722, -4.543, 5.386], [-3.15, -1.812, 5.378], [-3.15, -7.267, 5.386], [-7.876, -9.966, 7.344], [-3.162, -1.809, 7.331], [-3.145, -7.264, 7.344], [-7.861, -4.531, 7.353], [-1.548, -4.542, 7.35], [-6.307, -7.266, 7.361], [-4.731, -4.554, 7.351], [-4.74, -2.721, 7.965], [-1.588, -2.717, 7.973], [-3.126, -5.443, 7.974], [-9.433, -10.881, 8.022], [-4.726, -8.163, 8.018], [-6.308, -5.463, 8.026], [-7.856, -8.178, 8.108], [-1.568, -2.695, 9.849], [-4.738, -2.77, 9.838], [-3.137, -5.431, 9.853], [-7.86, -2.73, 9.921], [-4.732, -8.159, 9.904], [-6.321, -5.429, 9.943], [-7.838, -8.18, 10.042], [-4.71, -4.564, 10.34], [-3.208, -1.811, 10.391], [-7.904, -4.53, 10.433], [-3.144, -7.237, 10.439], [-1.558, -4.503, 10.484], [-7.846, -10.032, 10.588], [-6.265, -7.253, 10.639], [-3.335, -2.2, 12.185], [-1.808, -4.028, 12.249], [-3.221, -7.124, 12.315], [-6.039, -2.517, 12.316], [-5.809, -6.916, 12.434], [-0.704, -1.411, 12.522], [-4.41, -4.664, 12.511], [-4.954, -8.816, 14.35], [-6.586, -4.366, 14.395], [-1.977, -5.289, 14.495], [-7.178, -7.159, 14.436], [-7.67, -9.604, 14.405], [-2.312, -7.961, 14.552], [-1.41, -2.606, 14.56], [-3.904, -3.338, 14.591], [-4.551, -6.157, 14.633], [-5.066, -2.494, 16.684], [-8.177, -6.184, 16.722], [-3.455, -7.096, 16.738], [-8.735, -8.94, 16.702], [-2.433, -1.656, 16.66], [-5.617, -5.308, 16.711], [-6.094, -7.934, 16.652], [-7.613, -3.397, 16.682], [-2.928, -4.292, 16.69], [-1.697, -3.842, 18.9], [-4.855, -7.467, 18.874], [-6.407, -2.931, 18.898], [-7.402, -8.441, 18.914], [-1.111, -1.161, 18.879], [-4.262, -4.8, 18.888], [-3.679, -2.141, 18.867], [-6.824, -5.768, 18.902], [-2.093, -6.661, 18.913], [-7.716, -9.83, 21.131], [-1.437, -2.538, 21.06], [-4.549, -6.194, 21.081], [-1.892, -5.245, 21.113], [-5.048, -8.886, 21.024], [-6.625, -4.343, 21.09], [-7.083, -7.054, 21.082], [-2.364, -7.952, 21.088], [-3.964, -3.407, 21.103]]}}], "notes_on_the_results": {"notes": ["in cell 2 the two interfaces together hold much more N than the semiconductor's formula gives, as the search could add and remove atoms; a real contact with less N to draw on could have another barrier", "the search could add or remove atoms at the chemical potentials given, as if from a reservoir, and the interface energy includes what that gained; had the two crystals been their only source, with pure elements left over or the alloy's proportions shifted, the same cells would give 2.22 J/m², or less if those elements reacted in turn"]}, "run_times": ["structure search with the learned potential PET-MAD, 2 runs (177 atoms): 950 to 1,383 s each on 16 vCPUs (AMD EPYC).", "r²SCAN relaxation in our DFT code, 2 runs (177 atoms): 227 to 259 s each on 16 vCPUs (AMD EPYC, Intel Xeon).", "r²SCAN single point in our DFT code (177 atoms): 996 s on 16 vCPUs (Intel Xeon).", "r²SCAN single point in our DFT code (177 atoms): 148 s on 16 vCPUs (AMD EPYC)."]}